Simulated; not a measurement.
{"formula": "TcAl6", "space_group": "Cmcm", "property": "surface energy and work function", "of": {"face": "(1 1 1)", "termination": "Al, with Al at 0.16 Å and 2 Al at 0.39 Å beneath it as cut"}, "method": {"name": "r²SCAN on a slab", "program": "dft", "known_error": "In our r²SCAN tests, work functions were 0.2 eV too low on average and up to 0.7 (37 faces of 16 crystals), and five elements' mean surface energies within 21% of measurement; compounds' are untested."}, "notes": ["The surface stress is rough: in our test on one face of a metal, it went from 0.8 to 1.9 N/m with the mesh and the thickness.", "The cut breaks 31.2 Al–Al (2.52 to 2.96 Å) and 7.8 Tc–Al (2.58 to 2.62 Å) bonds per nm², for the two new faces together.", "The slab is bare and stoichiometric. A learned potential (PET-OMat) chose its cut and starting positions, from which r²SCAN relaxed it. A reconstruction may have been missed, and no other thickness was tried."], "values": {"surface_energy_J_per_m2": 1.34, "work_function_eV": 4.35, "tensile_surface_stress_averaged_over_directions_N_per_m": 1.1, "outer_atoms_move_out_from_slab_middle_A": {"Al": -0.15}}, "structure": {"cell": {"a": 7.585, "b": 6.549, "c": 8.958}, "sites": [["Tc", "4c", 0, 0.0423, 0.25], ["Al", "8e", 0.1761, 0, 0], ["Al", "8f", 0, 0.3652, 0.1002], ["Al", "8g", 0.1815, 0.7083, 0.25]], "relaxed_in": "r²SCAN", "starting_structure": "a calculated one from the Materials Project", "slab": {"atoms": 42, "thickness_A": 13.0, "surface_cell": {"a": 5.01, "b": 10.26, "gamma": 85.9}}}, "ground_state": {"method": "r²SCAN", "program": "dft", "energy_above_hull_meV_per_atom": 14, "magnetic_order": "none"}, "run_times": {"this_property": ["The learned potential PET-OMat, first guess at the structure, which DFT may not use (14 atoms): 7 s on 4 vCPUs (Intel Xeon).", "The learned potential PET-OMat, screening and relaxations of candidate slabs, 3 runs (at most 112 atoms): from 60 s (1 face) to 4.3 min (12 faces) on 16 vCPUs (Intel Xeon), summing to 6.6 min.", "r²SCAN relaxation in a fixed cell, 6 runs (cell with vacuum): from 64 s (28 atoms, 64 k-points, 6 steps) to 1.9 min (42 atoms, 32 k-points, 7 steps) on 16 vCPUs, summing to 7.9 min.", "r²SCAN single point, 10 runs: from 5 s (14 atoms, 968 k-points) to 2.1 min (42 atoms, 66 k-points, cell with vacuum) on 16 vCPUs, summing to 9.0 min.", "Together these used 6.3 vCPU-hours.", "These runs were for 6 cuts of its faces together."]}}